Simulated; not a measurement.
{"formula": "MgTi14O25", "space_group": "C2/c", "property": "surface energy and band edges", "of": {"face": "(0 0 1)", "terminations": ["5 O, with Ti5O5 at 0.51 Å beneath it as cut", "MgTi4O5, with 5 O at 1.35 Å beneath it as cut"]}, "method": {"name": "r²SCAN+U (U = 1.4 eV on Ti) on a slab", "program": "dft", "known_error": "Magnets with a gap are untested, and on ten faces of other crystals ionisation energies were on average 0.8 eV too low in r²SCAN and 0.4 eV off in HSE06, and up to 1.7 and 1.1 too low. No slab in those tests had a U."}, "notes": ["The slab was started in the crystal's magnetic order, and no other was tried at the face.", "The band edges are the crystal's own, and leave out the face's states in the gap, which either side may hold.", "The moments are sizes, for each element's outermost atoms, however deep those lie. Each is within a sphere whose radius is about 0.4 of its atom's shortest bond, so a change in that bond at the face changes the value by that alone.", "The cut breaks 13.9 Ti–O (1.87 to 2.20 Å) and 2.1 Mg–O (2.01 to 2.23 Å) bonds per nm², for the two new faces together.", "The slab's two sides differ, so its energy and stress are their means, and any pair of numbers is in the order of the terminations.", "The slab is bare and stoichiometric. A learned potential (PET-OMat) chose its cut and starting positions, from which r²SCAN+U relaxed it, with its middle held. A reconstruction may have been missed.", "The remaining notes are on the crystal's structure and ground state.", "r²SCAN+U can choose the wrong magnetic order, or give one to a crystal that really has none.", "A U can give moments to a compound with one d electron that really has none, as it does the metal SrVO₃, and VO₂, whose ions really pair."], "caution": "Some of these results are doubtful; see the notes after them.", "values": {"mean_surface_energy_J_per_m2": 1.13, "ionisation_energy_eV": [4.48, 2.57], "electron_affinity_eV": [3.95, 2.04], "filled_surface_states_above_valence_top_eV": 0.16, "mean_tensile_surface_stress_averaged_over_directions_N_per_m": 0.2, "outer_atoms_move_out_from_slab_middle_A": [{"O": {"least": -0.13, "greatest": -0.01}}, {"Ti": {"least": -0.25, "greatest": -0.15}, "O": 0.02, "Mg": -0.2}], "moment_within_spheres_of_topmost_atoms_μB": [{"Ti": 0.03}, {"Ti": 0.64}], "their_moment_within_spheres_in_the_crystal_μB": [{"Ti": {"least": 0.04, "greatest": 0.64}}, {"Ti": 0.62}]}, "structure": {"cell": {"a": 19.001, "b": 9.856, "c": 12.589, "beta": 127.11}, "sites": [["Mg", "4e", 0, 0.1901, 0.25], ["Ti", "8f", 0.0238, 0.3626, 0.0614], ["Ti", "8f", 0.0765, 0.1348, 0.9388], ["Ti", "8f", 0.0972, 0.3061, 0.7444], ["Ti", "8f", 0.1252, 0.1358, 0.5624], ["Ti", "8f", 0.1712, 0.3649, 0.4317], ["Ti", "8f", 0.2, 0.1946, 0.2544], ["Ti", "8f", 0.2252, 0.3638, 0.0644], ["O", "4e", 0, 0.7804, 0.25], ["O", "8f", 0.0283, 0.1767, 0.5708], ["O", "8f", 0.0469, 0.4485, 0.6219], ["O", "8f", 0.0578, 0.0443, 0.39], ["O", "8f", 0.0767, 0.3068, 0.4403], ["O", "8f", 0.1028, 0.2706, 0.2586], ["O", "8f", 0.1255, 0.3032, 0.0701], ["O", "8f", 0.1485, 0.0449, 0.1173], ["O", "8f", 0.1507, 0.4586, 0.8828], ["O", "8f", 0.1702, 0.192, 0.9323], ["O", "8f", 0.1989, 0.2256, 0.7458], ["O", "8f", 0.2277, 0.1858, 0.5682], ["O", "8f", 0.2457, 0.4495, 0.6136]], "relaxed_in": "r²SCAN+U (U = 1.4 eV on Ti)", "starting_structure": "a calculated one from the Materials Project", "slab": {"atoms": 240, "thickness_A": 30.1, "surface_cell": {"a": 9.86, "b": 10.7, "gamma": 117.4}}}, "ground_state": {"method": "r²SCAN+U", "program": "dft", "energy_above_hull_meV_per_atom": 3, "magnetic_order": "antiferromagnetic", "kind_of_order_is_decided_in_this_method": false}, "notes_on_the_results": {"notes": ["HSE06 wasn't run on this slab, and so gives no band edges, but it gives the crystal a gap of 1.16 eV.", "In the slab's middle, the orbitals that have a U started from the crystal's own filling. Near its faces they went on from a thinner slab's, which had started from that too. The free atoms were slightly shaken. Some or all of the outer Ti ions ended in another filling than the crystal's. The outer ions' other fillings weren't searched, and one may lie lower.", "The remaining notes are on the crystal's structure and ground state.", "The magnetic order is undecided, since the lowest states are too close to rank with confidence."]}, "run_times": {"this_property": ["The learned potential PET-OMat, first guess at the structure, which DFT may not use (80 atoms): 12 s on 4 vCPUs (Intel Xeon).", "The learned potential PET-OMat, screening and relaxations of candidate slabs, 6 runs: from 7 s (at most 96 atoms) to 12 min (at most 200 atoms, 8 faces) on 16 vCPUs (Intel Xeon), summing to 18 min.", "r²SCAN+U single point, 2 runs (240 atoms, 9 k-points, spin-polarised, cell with vacuum): 6.3 to 34 min each on 32 vCPUs (AMD EPYC).", "r²SCAN+U single point, 4 runs (spin-polarised): from 2.3 min (80 atoms, 36 k-points) to 9.4 min (160 atoms, 9 k-points, cell with vacuum) on 16 vCPUs, summing to 18 min.", "r²SCAN+U relaxation in a fixed cell, 2 runs (9 k-points, spin-polarised, cell with vacuum): 23 min (160 atoms, 16 steps) and 40 min (240 atoms, 8 steps) on 32 vCPUs.", "r²SCAN+U relaxation in a fixed cell, 3 runs (spin-polarised): from 7.7 min (80 atoms, 36 k-points, 8 steps) to 38 min (160 atoms, 6 k-points, cell with vacuum, 18 steps) on 16 vCPUs (AMD EPYC), summing to 55 min.", "r²SCAN+U single point with band energies (240 atoms, 9 k-points, bands at 14 k-points, spin-polarised, cell with vacuum): 20 min on 32 vCPUs (Intel Xeon).", "r²SCAN+U single point with band energies, 2 runs (80 atoms, bands at 1 k-point, spin-polarised): 38 s (2×2×2 k-mesh) and 76 s (3×3×3 k-mesh) on 16 vCPUs (AMD EPYC).", "r²SCAN+U relaxation in a fixed cell, with its SCF unconverged, 2 runs (160 atoms, 6 k-points, spin-polarised, cell with vacuum): 68 min to 2.5 h each on 32 vCPUs (Intel Xeon).", "r²SCAN+U relaxation in a fixed cell, out of memory (160 atoms, 6 k-points, spin-polarised, cell with vacuum): 24 s on 32 vCPUs (Intel Xeon).", "HSE06 single point with band energies (80 atoms, 9 k-points, bands at 3 k-points, spin-polarised): 4.8 min on 32 vCPUs (AMD EPYC).", "Together these used 210 vCPU-hours.", "These runs were for 3 cuts of its faces together."]}}